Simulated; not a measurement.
{"formula": "Li6Mn2O7", "space_group": "P-1", "property": "Bader charges", "method": {"name": "r²SCAN+U (U = 1.7 eV on Mn), with Bader's analysis of the density", "program": "our DFT code", "known_error": "In our tests on over 100 crystals, our DFT code's and VASP's mean charges of an element differed by 0.01 e in the median, and by about 0.3 e at most, in perchlorates, where our DFT code's match a calculation with all the electrons."}, "notes": ["Sites are numbered by element in the order of the structure's list, and are given only where an element's atoms differ by 0.05 e or more.", "A Bader charge is not an oxidation state: in a salt it's usually smaller, and in an alloy it also counts how the atoms share the space.", "Our own script averages the atoms' charges, and gives any maximum of the density on a bond between two like atoms of a non-metal or metalloid to those atoms.", "The remaining notes are on the crystal's structure and ground state.", "In our tests on oxides, the gap in r²SCAN with a U missed measured ones by 0.5 eV on average, and was about as often too wide as too narrow.", "r²SCAN+U can choose the wrong magnetic order, or give one to a crystal that really has none."], "structure": {"cell": {"a": 4.908, "b": 4.94, "c": 5.685, "alpha": 88.2, "beta": 73.24, "gamma": 78.19}, "sites": [["Li", "2i", 0.265, 0.5797, 0.4396], ["Li", "2i", 0.2762, 0.1309, 0.1681], ["Li", "2i", 0.2967, 0.1409, 0.691], ["Mn", "2i", 0.2453, 0.6378, 0.931], ["O", "1a", 0, 0, 0], ["O", "2i", 0.0048, 0.505, 0.771], ["O", "2i", 0.4635, 0.7604, 0.6442], ["O", "2i", 0.4858, 0.717, 0.1192]], "relaxed_in": "r²SCAN+U (U = 1.7 eV on Mn)", "starting_structure": "a calculated one from the Open Quantum Materials Database"}, "values": {"mean_charges_e": {"Li": 0.89, "Mn": 1.98, "O": -1.33}, "charges_of_unlike_sites_e": {"O1": -1.33, "O2": -1.32, "O3": -1.38, "O4": -1.29}, "mean_basin_volumes_Å3": {"Li": 3.0, "Mn": 6.6, "O": 14.0}}, "ground_state": {"method": "r²SCAN+U", "program": "our DFT code", "energy_above_hull_meV_per_atom": 31, "magnetic_order": "antiferromagnetic"}, "run_times": {"this_property": ["Our DFT code, r²SCAN+U single point with Bader charges (30 atoms, 160 k-points, spin-polarised): 85 s on 16 vCPUs (Intel Xeon)."]}}